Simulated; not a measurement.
{"step": "Ti(CH3CH(CH3)O)4* + H* → Ti(CH3CH(CH3)O)3* + CH3CH(CH3)OH*", "face": "Al₃Ti(110)", "about": "Part of a network of reactions for the thermal atomic layer deposition of Al3Ti on itself. The slab was cut from the crystal at rev-vdW-DF2's lattice (a = 3.833, c = 8.610 Å), and is 8.1 Å thick, with its lowest 57% of atoms held and Al outermost. In rev-vdW-DF2 it had the lowest surface energy of 23 endings of 9 low-index faces that aren't polar, each in its smallest cell, at chemical potentials midway between those of the film's equilibria with its two neighbouring solids. In rev-vdW-DF2's tests of this slab with Cl, CO and an adatom, a finer k-mesh than the energies' moved an energy of adsorption by up to 0.03 eV (1.9%), a wider cell (where the site was the same) by 0.007 eV (0.5%), and more held layers by 0.07 eV (4.5%), where the percentages are of those energies' mean size.", "method": "Plane-wave PAW DFT in our DFT code. rev-vdW-DF2 made the structures and vibrations, from starts that learned potentials proposed, and r²SCAN+rVV10, optB88-vdW and RPBE are single points on those structures. optB88-vdW is close kin to rev-vdW-DF2, so their agreement shows little, and RPBE has no dispersion, so it binds large fragments too weakly. A star marks what is adsorbed. Each fragment is alone in its cell on a clean face, where a film that grows is crowded and rough. Energies are electronic, with no zero-point energy unless they say so. The slab is Al88Ti24, with its lowest 64 atoms held, in a cell of 1.87 nm² by 27.5 Å, with a dipole correction. Its k-mesh is 2×2 shifted for structures and 2×2 shifted for energies, which are extrapolated from a Gaussian smearing of 0.2 eV. Each energy had a search for lower electronic states. rev-vdW-DF2's also tested for a magnet, and the other methods have spin only where it found one. Wavenumbers are with the slab held still, so by the reduced mass the stretch of a bond to one of its atoms is too low, by up to about half where that atom is much the lighter. Reactants and products are each at their lowest found, and apart, from runs that aren't among those timed here. For a metal complex that any cycle doses, a whole silane, H2, O2, O3 and N2O, that is only among the forms in which it lands from the gas. Atoms count as bonded within 1.22 times the sum of their covalent radii plus 0.1 Å, and hollows of different stacking aren't told apart.", "search": "The learned potential PET-MAD began 18 scans and 40 guesses with the bonds half made, and refined the lowest, which it also tried at 24 other places. Another learned potential climbed from 32 copies of the lowest tops. DFT tried 3 of the lowest paths, and a lower one may exist. Moves between sites and conformers are taken to be faster than the step. One calculator jumped between all these structures, which is the likely cause of any warning on its trajectory's energy.", "known_errors": ["Against 15 barriers of small molecules on Ru, Rh, Ir and NiAl, derived from measurements (three are those of functionals that match molecular beams, one of them RPBE), the mean absolute error was 0.41 eV (46% of the mean size) in rev-vdW-DF2, 0.50 (55%) in r²SCAN+rVV10, 0.35 (39%) in optB88-vdW and 0.16 (18%) in RPBE. On average rev-vdW-DF2 put the 7 from the gas 0.56 eV (77%) too low, the 5 splittings on the surface 0.29 eV (31%) too low and the 3 recombinations 0.28 eV (22%) too high. In rev-vdW-DF2, 29 differences between them of over 0.2 eV (0.87 on average) were 58% off, and 86% had the right sign. So rev-vdW-DF2 missed our pass mark (0.2 eV and 25%, with differences under 50% off and 85% right in sign). RPBE met it. Trends between faces are barely tested. No measured case had a halogen, a precursor or a large ligand, or was on Mo or a silicide.", "In all 26 whole reactions that were checked against tabulated enthalpies (of metal halides, carbonyls and RuO₄), all four methods put the way from the gaseous precursor to the film too far uphill, by a mean 1.6 to 1.9 eV a molecule (47% to 57% of the mean size). Their spread doesn't show this error, and how it's shared among the steps is unknown.", "A random 162 steps were searched again on PET-MAD alone, about three times as hard and from another seed. In rev-vdW-DF2 its top was over 0.1 eV lower (about 14% of a typical barrier) in 24, and that much higher in 11. Only 10 of the lower ones were converged saddles that lead to the products, and those were at most 0.5 eV lower.", "As a test of the program alone, VASP made r²SCAN+rVV10 single points on the same structures for 1099 steps of smaller fragments without spin. Its barriers differed from our DFT code's by a mean 0.004 eV (0.6% of their mean size), and by at most 0.03."], "outcome": "The top is a saddle that was converged on DFT's forces, with a negative curvature along its mode. DFT relaxations from its two sides gave the structures before and after it. Those could stop at 0.05 eV/Å, so either may be a shelf and no true minimum. It's the highest point of a path of several stages, not all of which DFT followed.", "top_above_the_reactants_eV": {"r²SCAN+rVV10": 2.0, "optB88-vdW": 1.98, "RPBE": 1.64}, "reaction_energy_eV": {"rev-vdW-DF2": 1.03, "r²SCAN+rVV10": 1.07, "optB88-vdW": 1.18, "RPBE": 0.06, "range": "1.12 eV, 134% of their mean size (0.15 eV without RPBE)", "signs": "agree"}, "rates": {"about": "By transition-state theory, at kT/h over the highest in free energy of the top and the two sides, with no tunnelling, diffusion or count of equivalent paths. Where two fragments meet, a constant is per site, and is to be multiplied by both coverages. The adsorbate's atoms vibrate harmonically on a rigid slab, with imaginary modes and those under 50 cm⁻¹ raised to that, which understates the entropy of what is loosely bound.", "°C": [200, 300, 400], "forward": {"rev-vdW-DF2_zero_point_change_to_the_top_eV": -0.06, "rev-vdW-DF2_prefactor_over_the_top_at_300_°C_per_s": "4.4e+13", "log10_rate_constant_per_s": {"rev-vdW-DF2": [-6.3, -2.7, -0.2], "r²SCAN+rVV10": [-7.1, -3.4, -0.8], "optB88-vdW": [-6.9, -3.2, -0.7], "RPBE": [-3.3, -0.3, 1.9], "range": [3.8, 3.1, 2.7], "range_without_RPBE": [0.8, 0.7, 0.6]}}, "backward": {"rev-vdW-DF2_zero_point_change_to_the_top_eV": -0.16, "rev-vdW-DF2_prefactor_over_the_top_at_300_°C_per_s": "1.9e+10", "log10_rate_constant_per_s": {"rev-vdW-DF2": [2.5, 3.8, 4.8], "r²SCAN+rVV10": [2.1, 3.5, 4.5], "optB88-vdW": [3.5, 4.7, 5.5], "RPBE": [-4.8, -2.2, -0.4], "range": [8.3, 6.9, 5.9], "range_without_RPBE": [1.4, 1.2, 1.0]}}}, "in_rev-vdW-DF2": {"apart": {"Ti(CH3CH(CH3)O)4*": "Ti to 4 Al and 1 Ti; O to 1 Al (×4)", "H*": "H to 2 Al and 1 Ti", "Ti(CH3CH(CH3)O)3*": "Ti to 4 Al and 1 Ti; O to 1 Al (×2)", "CH3CH(CH3)OH*": "O to 1 Al"}, "along_the_path": {"before": {"eV_against_the_top_on_the_structures_mesh": -1.24, "parting_Ti1–O45_Å": 1.84, "forming_O45–H46_Å": 2.29, "bonded": "Ti to 4 Al and 1 Ti; O to 1 Al (×3); H to 1 Al"}, "top": {"eV_against_the_top_on_the_structures_mesh": 0.0, "parting_Ti1–O45_Å": 2.07, "forming_O45–H46_Å": 1.29, "bonded": "Ti to 4 Al and 1 Ti; O to 1 Al (×3); H to 1 Al"}, "after": {"eV_against_the_top_on_the_structures_mesh": -0.48, "parting_Ti1–O45_Å": 2.24, "forming_O45–H46_Å": 0.98, "bonded": "Ti to 4 Al and 1 Ti; O to 1 Al (×3)"}}, "at_the_top": {"bonds_to_the_slab_Å": {"Ti1–Ti(s)": [2.9], "Ti1–Al(s)": [2.92, 2.94, 2.96, 2.97], "O12–Al(s)": [1.86], "O23–Al(s)": [1.88], "O34–Al(s)": [1.89], "H46–Al(s)": [1.94]}, "own_bonds_Å": {"C2–C6": 1.52, "C6–C8": 1.52, "Ti1–O12": 2.04, "C6–O12": 1.45, "C13–C17": 1.52, "C17–C19": 1.52, "Ti1–O23": 2.05, "C17–O23": 1.46, "C24–C28": 1.52, "C28–C30": 1.52, "Ti1–O34": 2.05, "C28–O34": 1.46, "C35–C39": 1.52, "C39–C41": 1.53, "Ti1–O45": 2.07, "C39–O45": 1.44, "Ti1–H46": 2.03}, "bader_charge_e": -1.62, "bader_charges_e": {"Ti1": 1.51, "C2": 0.01, "C6": 0.48, "C8": 0.0, "O12": -1.31, "C13": 0.0, "C17": 0.47, "C19": 0.02, "O23": -1.3, "C24": 0.01, "C28": 0.47, "C30": 0.02, "O34": -1.3, "C35": 0.03, "C39": 0.49, "C41": 0.01, "O45": -1.04}, "work_function_eV": {"clean": 4.31, "with_it": 3.35}, "d_band_centre_of_the_bonded_atoms_when_clean_eV": 1.23, "largest_move_of_a_slab_atom_Å": 0.2, "wavenumbers_cm-1": "1212i 40 48 58 65 76 86 96 97 103 110 114 123 131 138 140 162 176 182 198 201 206 213 218 224 232 234 248 257 260 273 278 290 301 364 380 397 400 407 417 431 441 447 494 503 513 535 540 697 802 805 814 818 895 897 897 899 900 902 908 909 910 910 911 921 1084 1088 1088 1094 1100 1112 1114 1118 1143 1148 1152 1154 1239 1299 1307 1308 1310 1316 1319 1327 1337 1340 1344 1346 1349 1357 1359 1362 1365 1418 1418 1421 1422 1423 1426 1426 1431 1435 1435 1440 1441 1446 1448 1452 1457 2876 2891 2924 2925 2927 2928 2928 2932 2936 2946 2947 2949 2987 2989 2995 2996 2998 3003 3005 3006 3011 3013 3013 3023 3025 3029 3035 3047", "structure_Å": "Ti1 0.00 0.00 1.63; C2 0.98 -3.77 3.34; H3 0.86 -4.22 4.34; H4 0.95 -4.58 2.60; H5 1.96 -3.28 3.29; C6 -0.16 -2.78 3.09; H7 -0.18 -2.03 3.90; C8 -1.50 -3.49 3.02; H9 -2.31 -2.79 2.76; H10 -1.48 -4.29 2.26; H11 -1.73 -3.95 3.99; O12 0.09 -2.03 1.87; C13 1.46 3.60 2.95; H14 1.31 4.39 2.19; H15 2.29 2.96 2.63; H16 1.74 4.09 3.89; C17 0.18 2.80 3.14; H18 0.35 2.07 3.95; C19 -1.01 3.69 3.50; H20 -1.93 3.11 3.59; H21 -1.15 4.47 2.73; H22 -0.81 4.19 4.46; O23 -0.14 2.02 1.95; C24 -4.13 -0.48 3.17; H25 -4.71 -0.50 2.23; H26 -4.75 0.01 3.94; H27 -3.95 -1.52 3.48; C28 -2.82 0.27 3.02; H29 -3.02 1.33 2.74; C30 -2.03 0.23 4.32; H31 -1.03 0.67 4.23; H32 -2.57 0.78 5.11; H33 -1.93 -0.82 4.67; O34 -2.01 -0.29 1.94; C35 2.25 -0.89 5.08; H36 1.95 -0.01 5.67; H37 1.42 -1.61 5.07; H38 3.11 -1.37 5.57; C39 2.65 -0.46 3.67; H40 2.94 -1.34 3.07; C41 3.80 0.53 3.71; H42 4.69 0.05 4.16; H43 3.53 1.41 4.33; H44 4.08 0.88 2.71; O45 1.50 0.15 3.05; H46 1.96 0.48 1.88; Ti(s) -0.08 0.03 -1.27; Al(s) -2.48 -0.67 0.16; Al(s) 2.34 0.84 0.02; Al(s) 0.10 2.55 0.16; Al(s) -0.25 -2.47 0.10"}}, "notes": ["Whatever has over nine atoms other than H is in a wider cell than the rest. Each energy is taken against its own cell's clean slab."], "run_times": ["a search for a fragment's poses with the learned potential PET-MAD (157 atoms): 4,844 s on 16 vCPUs (AMD EPYC).", "a search for a step's saddles with the learned potential PET-MAD (158 atoms): 2,965 s on 16 vCPUs (AMD EPYC).", "rev-vdW-DF2 search for a saddle and its ends in our DFT code, with the learned potential PET-MAD choosing the steps, 2 runs (158 atoms): 2,566 to 3,399 s each on 16 vCPUs (Intel Xeon).", "rev-vdW-DF2 relaxation of a slab in our DFT code (112 atoms): 39 s on 16 vCPUs (AMD EPYC).", "rev-vdW-DF2 single point on a slab in our DFT code, with a search for lower electronic states, 3 runs (112 to 158 atoms): 21 to 549 s each on 16 vCPUs (AMD EPYC, Intel Xeon).", "r²SCAN+rVV10 single point on a slab in our DFT code, with a search for lower electronic states, 2 runs (112 to 158 atoms): 121 to 123 s each on 16 vCPUs (AMD EPYC).", "optB88-vdW single point on a slab in our DFT code, with a search for lower electronic states, 2 runs (112 to 158 atoms): 41 to 59 s each on 16 vCPUs (AMD EPYC, Intel Xeon).", "RPBE single point on a slab in our DFT code, with a search for lower electronic states, 2 runs (112 to 158 atoms): 27 to 36 s each on 16 vCPUs (AMD EPYC).", "searches for saddles and their ends with a learned potential, and not DFT (158 atoms): 11 s on one shared H100.", "rev-vdW-DF2 force constants of an adsorbate by finite differences in our DFT code, 8 runs (158 atoms): 792 to 2,822 s each on 16 vCPUs (AMD EPYC, Intel Xeon)."]}